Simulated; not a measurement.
{"formula": "C6H14N2O2Si", "space_group": "P-1", "property": "refractive index and optical absorption", "method": {"name": "r²SCAN+rVV10 by independent particles, moved to HSE06's gap, without excitons, local fields, phonons or spin–orbit coupling", "program": "dft", "known_error": "In our tests on three crystals of molecules or rare-gas atoms the refractive index was 6 to 9% too high, partly because their relaxed cells are denser than the measured ones."}, "notes": ["Local fields, which are strong in a molecule or a molecular ion, would lower the index most along its bonds, and can halve the birefringence, though they hardly changed a carbonate's.", "The onsets rest on HSE06's gap, which is too narrow in such crystals, and leave out excitons, which lower a real edge and so take back much of that error, or reverse it. In our two tests, that gap lay 0.3 and 0.4 eV above the measured edge of absorption.", "Coordinates of k are in the reciprocal axes of the conventional cell.", "The remaining notes are on the crystal's structure and ground state.", "In a crystal of molecules, the gap in r²SCAN+rVV10 was typically 35 to 45% narrower than by G₀W₀ in our tests."], "values": {"refractive_index_at_long_wavelengths": 1.59, "electronic_permittivity": 2.52, "refractive_index_at_589_nm": 1.61, "refractive_index_at_589_nm_by_polarisation": {"at 34° from a": 1.52, "at 54° from b": 1.58, "at 27° from c": 1.7}, "birefringence_at_long_wavelengths": 0.165, "birefringence_at_589_nm": 0.179, "abbe_number": 46, "onset_of_direct_absorption_at_1_per_μm_eV": 6.09, "onset_above_band_gap_eV": 0.16, "onset_of_direct_absorption_at_10_per_μm_eV": 6.18, "direct_absorption_at_589_nm_per_μm": 0, "efficiency_of_an_ideal_solar_cell_0.5_μm_thick_by_direct_absorption_percent": 0.0}, "structure": {"cell": {"a": 6.889, "b": 7.248, "c": 10.456, "alpha": 90.79, "beta": 83.31, "gamma": 63.66}, "sites": [["N", "2i", 0.0713, 0.2193, 0.3862], ["N", "2i", 0.3146, 0.3447, 0.0206], ["H", "2i", -0.0343, 0.7649, 0.0493], ["H", "2i", 0.0768, 0.3202, 0.6854], ["H", "2i", 0.1366, 0.0593, 0.6612], ["H", "2i", 0.1929, 0.7263, 0.1272], ["H", "2i", 0.1858, 0.5833, 0.7748], ["H", "2i", 0.1649, 0.8359, 0.9749], ["H", "2i", 0.2706, 0.7859, 0.3959], ["H", "2i", 0.2638, 0.0158, 0.1342], ["H", "2i", 0.2991, 0.5318, 0.3993], ["H", "2i", 0.3144, 0.1491, 0.5779], ["H", "2i", 0.3175, 0.6582, 0.5415], ["H", "2i", 0.403, 0.3329, 0.7851], ["H", "2i", 0.445, 0.5566, 0.8014], ["H", "2i", 0.4027, 0.9558, 0.8287], ["Si", "2i", 0.3564, 0.1353, 0.1972], ["C", "2i", 0.0059, 0.2392, 0.5074], ["C", "2i", 0.1406, 0.7228, 0.0333], ["C", "2i", 0.1447, 0.1894, 0.613], ["C", "2i", 0.2351, 0.6795, 0.4562], ["C", "2i", 0.262, 0.5133, 0.9654], ["C", "2i", 0.328, 0.4936, 0.8231], ["O", "2i", 0.2416, 0.3795, 0.1576], ["O", "2i", 0.3043, 0.1422, 0.3568]], "relaxed_in": "r²SCAN+rVV10", "starting_structure": "a measured one from the Crystallography Open Database"}, "ground_state": {"method": "r²SCAN+rVV10", "program": "dft", "energy_above_hull_meV_per_atom": 368, "magnetic_order": "none"}, "notes_on_the_results": {"notes": ["Every transition is moved up by 1.15 eV, which makes the least direct gap 5.98 eV, as in HSE06. The band gap in HSE06 is 5.93 eV, and without phonons nothing is absorbed between the two.", "The transition across r²SCAN+rVV10's least direct gap, at the zone-boundary point k = (0, 0.5, 0), is forbidden or nearly so: its Kane energy 2|p|²/m is under 0.01 eV. The first transition at that point whose mean Kane energy is 1 eV or more lies 0.26 eV higher.", "Some polarisation reaches 1 per μm at 6.05 eV, and at 6.38 eV all of them do, a spread of 0.33 eV. The first polarisation lies at 29° from c and the last at 24° from a, 87° apart.", "Up to 13 eV, the mean ε₂, smoothed by 0.1 eV, has peaks of 2.5 at 6.6 eV, 0.98 at 8.2 eV, 2.8 at 10.1 eV and 2.7 at 12.3 eV.", "The remaining notes are on the crystal's structure and ground state.", "Its volume ends 8% smaller than in the measured structure from which it began. The calculation leaves out thermal and zero-point expansion."]}, "run_times": {"this_property": ["HSE06 single point with band energies (50 atoms, 18 k-points, bands at 6 k-points): 22 s on 16 vCPUs (AMD EPYC).", "r²SCAN+rVV10 single point with independent-particle optics (50 atoms, 48 k-points, 180 bands, k·p interpolation between the k-points): 34 s on 16 vCPUs (AMD EPYC).", "r²SCAN+rVV10 single point with independent-particle optics (50 atoms, 48 k-points, 1 k-point for the optics, 80 empty bands): 24 s on 16 vCPUs (AMD EPYC).", "Together these used 21 vCPU-minutes."]}}